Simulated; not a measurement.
{"subject": "Diffusion of one Mn adatom on Mo(110) under 1.5% of biaxial tension", "series": ["Adatoms on Mo(110) under 1.5% of biaxial tension, in which the adatom changes", "Mn adatoms on Mo(110), under strain, in which the biaxial strain changes"], "substrate": "The cell has Mo₆₄ and one adatom, in 11.05 × 11.05 Å at 109°, and is 22.2 Å high. It was cut from the bcc crystal (a = 3.143 Å in r²SCAN+rVV10), with close-packed rows along x, and its lowest 32 atoms are held. The clean slab was relaxed in each semilocal method, also from one random shake, which found nothing lower by over 0.02 eV. No other reconstruction was tried, whatever the real face does.", "method": {"r²SCAN+rVV10": "Plane-wave PAW in the DFT code, with a cutoff of 510 eV (the middle of a smooth one), 3 × 3 k-points centred on Γ, Gaussian smearing of 0.15 eV extrapolated to zero, and a dipole correction. Spin is collinear, with a free moment. Each site and saddle is converged to 0.03 eV/Å on DFT's own forces, and each saddle's DFT curvature along its path is negative or nearly zero, unless a doubt says otherwise. Forces had an SCF tolerance of 1e-6 eV an atom, which is looser than the default. Each energy had the default, and the program's search for lower electronic states.", "PBEsol": "Converged in the same way at its own lattice constant (-0.4%), with a cutoff of 420 eV. Its points began at r²SCAN+rVV10's, and it had no search of its own for other sites or paths.", "RPBE": "Converged in the same way at its own lattice constant (+1.0%), with a cutoff of 420 eV. Its points began at r²SCAN+rVV10's, and it had no search of its own for other sites or paths.", "search": "The learned potential PET-OMat-S v1.0.0, corrected to this case's 33 r²SCAN+rVV10 points, proposed the structures. From 6 unlike places it found 1 site and traced 2 paths between sites, and 6 exchanges with one surface atom, of which DFT followed the lowest if it came within about 0.6 eV of the hops. Every energy here is DFT's, but which sites a saddle joins, and the stability of each point in other directions, rest on that corrected potential. An exchange that DFT didn't follow can still end far below the adatom's lowest site.", "left_out": "The energies have no zero-point or thermal part, and no spin–orbit coupling. The cell is neutral, and the surface has no defects but those named."}, "known_errors": ["No measurement on a strained, capped, alloyed or partly covered metal was compared. Against 87 measured barriers on flat faces, mostly of metals, r²SCAN+rVV10's median error is 26% (0.08 eV), more often too high than too low, which misses our mark of 20%. Between cases that share an adatom or a substrate and differ by over 0.1 eV, it has the right order in 169 of 186 pairs, with a mean error of 47% of the mean difference. The measurements have errors too, and those of different laboratories sometimes differ severalfold. On the 67 that all three have, the median errors are 25% in r²SCAN+rVV10, 26% in PBEsol and 19% in RPBE.", "Against 26 measured adsorption energies of metal atoms, nearly all on metals, r²SCAN+rVV10's median error is 26% (0.53 eV; always guessing the measured median gives 15%), and it binds too strongly in 21. That misses our mark of 10%.", "A harder search from other starts, begun on another potential, was made for 24 random cases of this sort. It changed none of 31 barriers by over 0.03 eV, and 2 more had a value in only one of the searches. Rearranged structures are only met by chance, and it met one over 0.1 eV below the usual search's lowest in 1 of those cases. In one its lowest site was 1.6 eV (20%) higher.", "In 15 random cases on flat metals, two more layers with a finer k-mesh and more vacuum changed barriers by a mean of 0.01 eV (2% of their mean size) and at most 0.03 eV, and adsorption energies by a mean of 0.04 eV (1% or less of their mean size) and at most 0.14 eV. In 1 case the larger cell gave no barrier. In one more the two cells' lowest sites were unlike structures, 2.8 eV apart.", "In 11 random cases on flat metals, a wider cell changed barriers by a mean of 0.01 eV (3% of their mean size) and at most 0.07 eV, and adsorption energies by a mean of 0.04 eV (1% of their mean size) and at most 0.11 eV. In one more the two cells' lowest sites were unlike structures, 1.1 eV apart."], "meanings": "An adsorption energy is from the clean slab and the free atom, and is negative where the atom binds. A barrier for hopping is the highest saddle on the lowest route that was found from the adatom's lowest site to a copy of it, less that site's energy. A structure counts as rearranged, and not as a site, if an atom of the slab has left its place, or if the adatom lies over 2 Å below where it would touch the slab from above (by covalent radii).", "energies_eV": {"barrier for hopping, in the easiest direction": {"r²SCAN+rVV10": 0.271, "PBEsol": 0.31, "RPBE": 0.255}, "adsorption energy": {"r²SCAN+rVV10": -3.315, "PBEsol": -3.702, "RPBE": -2.843}}, "agreement_between_methods": ["The barrier for hopping spans 0.055 eV among these 3 methods, or 20% of their mean size.", "The adsorption energy spans 0.859 eV among these 3 methods, or 26% of their mean size.", "They agree on the sign of each energy that more than one of them gives."], "rates_per_second": {"about": "At 25, 100, 250 and 400 °C, for crossing one copy of that saddle from the site that its barrier counts from, by transition-state theory with no tunnelling or recrossing. Every method takes r²SCAN+rVV10's prefactors, which treat the adatom alone, on a held slab, as a quantum harmonic oscillator. The prefactors haven't been checked against measurements, and an error of 0.1 eV in a barrier changes a rate 49-fold at 25 °C and 5.6-fold at 400 °C.", "hopping, in the easiest direction": {"prefactor": "2.2e12, 2.2e12, 2.2e12, 2.2e12 (from vibrations of 2.0, 3.0 and 5.2 THz at the site, and 2.9 and 5.2 THz across the saddle)", "r²SCAN+rVV10": "5.7e7, 4.7e8, 5.3e9, 2.0e10", "PBEsol": "1.3e7, 1.4e8, 2.2e9, 1.0e10", "RPBE": "1.1e8, 7.8e8, 7.6e9, 2.7e10", "fastest_over_slowest": "8.5, 5.5, 3.4, 2.6"}}, "routes_in_r²SCAN+rVV10": {"barrier for hopping, in the easiest direction": "Routes of this height span the whole plane. On the corrected potential one of them has 1 move, of 2.8 Å, and advances by (0.9, -2.6) Å."}, "sites_and_saddles_in_r²SCAN+rVV10": {"lowest site": {"place": "a long bridge (the lattice's own site)", "nearest_neighbours_A": "2 Mo at 2.61, 2 Mo at 3.00", "height_over_the_clean_slab's_outermost_atom_A": 2.04, "most_displaced_atom_of_the_slab": "Mo, by 0.05 Å", "adatom's_Bader_charge_e": 0.22, "adatom's_Hirshfeld_moment_muB": 4.39, "cell's_moment_muB": 3.54, "change_in_the_work_function_eV": -0.37, "atoms_around_the_adatom_A": "Mn 0.00 0.00 0.00; Mo 0.94 1.33 -2.04; Mo -0.94 -1.33 -2.04; Mo 1.83 -1.29 -1.99; Mo -1.83 1.29 -1.99; Mo 0.00 0.00 -4.15"}, "saddle of the hop": {"energy_over_the_lowest_site_eV": 0.271, "place": "a short bridge", "nearest_neighbours_A": "2 Mo at 2.58", "height_over_the_clean_slab's_outermost_atom_A": 2.11, "most_displaced_atom_of_the_slab": "Mo, by 0.08 Å", "adatom's_Bader_charge_e": 0.25, "adatom's_Hirshfeld_moment_muB": 4.45, "cell's_moment_muB": 3.66, "change_in_the_work_function_eV": -0.41, "adatom's_rough_share_of_the_motion_along_the_path": 0.99, "atoms_around_the_adatom_A": "Mn 0.00 0.00 0.00; Mo 1.46 0.02 -2.13; Mo -1.46 -0.02 -2.13; Mo 0.44 2.57 -2.07; Mo -0.44 -2.57 -2.07; Mo -2.29 2.59 -2.08; Mo 2.29 -2.59 -2.08"}}, "clean_surface": {"work_function_eV": {"r²SCAN+rVV10": 4.68, "PBEsol": 4.66, "RPBE": 4.38}, "top_layer's_d_band_centre_from_the_Fermi_level_eV": {"r²SCAN+rVV10": {"Mo": -0.2}}}, "free_atom": {"moment_muB": {"r²SCAN+rVV10": 5.0, "PBEsol": 5.0, "RPBE": 5.0}}, "run_times": ["r²SCAN+rVV10 relaxation of a bulk metal in the DFT code (1 atoms): 9 s on 8 vCPUs (AMD EPYC).", "r²SCAN+rVV10 relaxation of a clean slab (64 atoms): 435 s on 16 vCPUs (AMD EPYC).", "search for sites and paths on the learned potential PET-OMat-S v1.0.0 (65 atoms): 123 s on 8 vCPUs (AMD EPYC).", "r²SCAN+rVV10 single points that steer the search in the DFT code, 3 runs (65 atoms): 14 to 18 s each on one H100.", "search for sites and paths on the learned potential PET-OMat-S v1.0.0, corrected to the DFT points so far, 4 runs (65 atoms): 123 to 416 s each on 8 vCPUs (AMD EPYC, Intel Xeon).", "r²SCAN+rVV10 points that settle a minimum, and its search for lower states, in the DFT code, 2 runs (65 atoms): 49 to 65 s each on one H100.", "r²SCAN+rVV10 points that settle a saddle, and its search for lower states, in the DFT code, 3 runs (65 atoms): 52 to 155 s each on one H100.", "r²SCAN+rVV10 single point of a clean slab, with the search for lower states, in the DFT code (64 atoms): 550 s on 16 vCPUs (AMD EPYC).", "r²SCAN+rVV10 states of a free atom in the DFT code (1 atoms): 39 s on 8 vCPUs (AMD EPYC).", "r²SCAN+rVV10 single points for the adatom's vibrations in the DFT code, 2 runs (65 atoms): 39 to 45 s each on one H100.", "PBEsol relaxation of a bulk metal in the DFT code (1 atoms): 7 s on 8 vCPUs (AMD EPYC).", "PBEsol relaxation of a clean slab, 2 runs (64 atoms): 27 to 379 s each on 16 vCPUs (AMD EPYC).", "PBEsol single point of a clean slab, with the search for lower states, in the DFT code (64 atoms): 327 s on 16 vCPUs (AMD EPYC).", "PBEsol states of a free atom in the DFT code (1 atoms): 10 s on 8 vCPUs (AMD EPYC).", "PBEsol points that settle a saddle, and its search for lower states, in the DFT code (65 atoms): 64 s on one H100.", "PBEsol points that settle a minimum, and its search for lower states, in the DFT code (65 atoms): 40 s on one H100.", "RPBE relaxation of a bulk metal in the DFT code (1 atoms): 7 s on 8 vCPUs (AMD EPYC).", "RPBE relaxation of a clean slab, 2 runs (64 atoms): 21 to 336 s each on 16 vCPUs (AMD EPYC).", "RPBE single point of a clean slab, with the search for lower states, in the DFT code (64 atoms): 323 s on 16 vCPUs (AMD EPYC).", "RPBE states of a free atom in the DFT code (1 atoms): 13 s on 8 vCPUs (AMD EPYC).", "RPBE points that settle a saddle, and its search for lower states, in the DFT code (65 atoms): 67 s on one H100.", "RPBE points that settle a minimum, and its search for lower states, in the DFT code (65 atoms): 47 s on one H100."]}